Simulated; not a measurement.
{"formula": "Rb2LiYF6", "space_group": "Fm-3m", "property": "band gap", "method": {"name": "HSE06, without phonons or spin–orbit coupling, but for the values that name the coupling", "program": "dft"}, "values": {"band_gap_eV": 9.35, "gap_type": "direct", "valence_top_at": "Γ", "conduction_bottom_at": "Γ", "least_direct_gap_eV": 9.35, "band_gap_with_spin_orbit_eV": 9.34}, "structure": {"cell": {"a": 8.528}, "sites": [["Rb", "8c", 0.25, 0.25, 0.25], ["Li", "4a", 0, 0, 0], ["Y", "4b", 0.5, 0.5, 0.5], ["F", "24e", 0.2459, 0, 0]], "relaxed_in": "r²SCAN", "starting_structure": "a calculated one from the Materials Project"}, "ground_state": {"method": "r²SCAN", "program": "dft", "energy_above_hull_meV_per_atom": 30, "band_gap_eV": 8.1, "magnetic_order": "none"}, "notes_on_the_results": {"notes": ["The gap with spin–orbit coupling is HSE06's, less the 0.01 eV that the coupling takes from the gap in r²SCAN on this structure."], "on_the_method": {"known_error": "In our tests on 19 halides to which it gave over 6 eV, HSE06 was 2 eV narrower than the measured gap on average."}}, "run_times": {"this_property": ["HSE06 single point with band energies (10 atoms, 3×3×3 k-mesh, bands at 3 k-points): 5 s on 16 vCPUs (Intel Xeon Platinum 8488C).", "r²SCAN+SOC single point with band energies (10 atoms, 4×4×4 k-mesh, with a search for the band edges over many further k-points): 6 s on 16 vCPUs (Intel Xeon).", "Together these used 2.9 vCPU-minutes.", "Of these, the runs added for a study of the band edges with spin–orbit coupling (methods run: r²SCAN+SOC) used 96 vCPU-seconds.", "A calculation may also rest on runs that weren't added for it."]}}